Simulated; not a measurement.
{"formula": "Hf2AuAl", "space_group": "P4/mmm", "property": "optical response and colour of a metal", "method": {"name": "r²SCAN", "program": "dft", "known_error": "In our tests on 21 metals, its reflectance near 633 nm missed the measured one by 4 percentage points in the median, but by 19 to 28 in copper, TiN and AuAl₂, and in an earlier test by 38 in VN."}, "notes": ["The spectrum is that of independent particles, without local fields or spin–orbit coupling. The free electrons' damping isn't calculated, but taken as 0.1 eV. The transitions between bands are smeared by 0.1 eV, and their lifetimes, which would smooth peaks and dips, are left out.", "A reflectance is a flat surface's at normal incidence, and the colour is that of its mirror reflection in daylight. They and ε are means over polarisations. The film is free-standing and has that mean ε, and the sunlight is AM1.5G. The sphere is far smaller than the wavelength, and a value for a range is a mean over photon energy.", "r²SCAN puts the filled d bands of Au too high, so any transitions from them begin too low, in a true metal by some tenths of an eV.", "The lowest plasmon is taken as the first energy at which ε₁ rises through zero with an ε₂ under 2, or under 5 if that zero is sharp. The strongest peak of energy loss can lie far higher. Over 8 eV ε₁ often grazes zero, so the plasmon can be many eV wide, and another zero could have counted. Its energy hasn't been tested against measurement."], "values": {"unscreened_plasma_energy_of_free_electrons_eV": 4.71, "least_unscreened_plasma_energy_over_polarisations_eV": 3.54, "polarisation_of_plasmon_and_onset": "across c", "lowest_plasmon_eV": 14.68, "interband_onset_eV": null, "reflectance_percent": {"450 nm": 49, "550 nm": 53, "633 nm": 55, "650 nm": 55}, "permittivity_at_633_nm": {"ε1": -2.5, "ε2": 18}, "interband_ε2": {"0.5 eV": 48, "0.75 eV": 46, "1 eV": 39, "1.25 eV": 36, "1.5 eV": 23, "2 eV": 17, "3 eV": 12, "5 eV": 8.1}, "plasmonic_quality_−ε1/ε2_at_633_nm": 0.14, "colour_CIELAB": {"L*": 78, "a*": 0, "b*": 4, "C*": 4}, "sunlight_absorbed_by_an_opaque_piece_percent": 40, "daylight_through_a_10_nm_film_percent": 26, "width_of_hyperbolic_range_eV": 0.0, "absorption_of_a_small_sphere_in_water_um2_per_um3": {"400 to 700 nm": 18, "700 to 1350 nm": 5.2}, "mean_interband_ε2_from_800_to_2500_nm": 38}, "structure": {"cell": {"a": 3.039, "c": 8.125}, "sites": [["Hf", "2g", 0, 0, 0.251], ["Au", "1c", 0.5, 0.5, 0], ["Al", "1d", 0.5, 0.5, 0.5]], "relaxed_in": "r²SCAN", "starting_structure": "a calculated one from the Alexandria database"}, "ground_state": {"method": "r²SCAN", "program": "dft", "energy_above_hull_meV_per_atom": 96, "magnetic_order": "none"}, "notes_on_the_results": {"notes": ["The free electrons' plasma energy is 4.71 eV (5.2 across c and 3.5 along c). The plasmon is given for light polarised across c, where the crystal conducts best. That polarisation's ε₁ first rises through zero at 2.06 eV, but with an ε₂ of 17 that is too damped to count as a plasmon. The lowest zero that is sharp, or has little loss, is the plasmon at 14.68 eV.", "For light polarised across c, the ε₂ of the transitions between bands is already over 1 at 0.3 eV, the lowest energy that is looked at, so no onset is given. A clear window, in which it stays under 1 just above the plasmon, is looked for only where the plasmon lies under 5 eV.", "At 633 nm, depending on the polarisation, it reflects 53% across c and 59% along c, a contrast of 6 points.", "Between 0.5 and 5 eV, a small sphere of it in water absorbs with its most prominent peak at 4.36 eV, where its cross-section for each volume is 55 μm² per μm³ and ε is −1.4 + 7.9i for the polarisation that absorbs most. The sphere's plasmon needs ε₁ near −3.5 and a small ε₂.", "From 4.74 eV to 7.54 eV, ε₁ is negative for one polarisation and positive for another, and that is the widest of several such stretches. But to count as hyperbolic it has to be larger in size than ε₂ in both, and no such range is 0.05 eV wide. Within that stretch it comes nearest at 6.16 eV, where ε is −2.6 + 7.4i across c and 2.5 + 7.1i along c."]}, "run_times": {"this_property": ["r²SCAN single point with independent-particle optics (4 atoms, 768 k-points, 192-point k-mesh for the optics, 72 bands, k·p interpolation between the k-points): 22 s on 4 vCPUs (AMD EPYC)."]}}